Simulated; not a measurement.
{"formula": "Cs2RbScF6", "space_group": "I4/m", "property": "Bader charges", "method": {"name": "r²SCAN, with Bader's analysis of the density", "program": "our DFT code", "known_error": "In our tests on over 100 crystals, our DFT code's and VASP's mean charges of an element differed by 0.01 e in the median, and by about 0.3 e at most, in perchlorates, where our DFT code's match a calculation with all the electrons."}, "notes": ["A Bader charge is not an oxidation state: in a salt it's usually smaller, and in an alloy it also counts how the atoms share the space.", "Our own script averages the atoms' charges, and gives any maximum of the density on a bond between two like atoms of a non-metal or metalloid to those atoms.", "The remaining notes are on the crystal's structure and ground state.", "The gap of a halide in r²SCAN is typically 25 to 35% too narrow, by our tests."], "structure": {"cell": {"a": 6.595, "c": 9.444}, "sites": [["Cs", "4d", 0, 0.5, 0.25], ["Rb", "2a", 0, 0, 0], ["Sc", "2b", 0, 0, 0.5], ["F", "4e", 0, 0, 0.2857], ["F", "8h", 0.2501, 0.3228, 0]], "relaxed_in": "r²SCAN", "starting_structure": "a calculated one from the Alexandria database"}, "values": {"mean_charges_e": {"Cs": 0.92, "Rb": 0.9, "Sc": 2.23, "F": -0.83}, "mean_basin_volumes_Å3": {"Cs": 36.2, "Rb": 24.0, "Sc": 8.1, "F": 16.8}}, "ground_state": {"method": "r²SCAN", "program": "our DFT code", "energy_above_hull_meV_per_atom": 0, "magnetic_order": "none"}, "run_times": {"this_property": ["Our DFT code, r²SCAN single point with Bader charges (10 atoms, 200 k-points): 17 s on 4 vCPUs (Intel Xeon)."]}}